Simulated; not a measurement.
{"formula": "Ag2Al2TeSe3", "space_group": "C2", "property": "point defect", "of": {"defect": "F on Se's site", "site": ["Se", "4c", 0.2495, 0.2697, 0.7107]}, "method": {"name": "HSE06 supercell at one k-point, with the atoms held where r²SCAN+rVV10 left them after a search in PBEsol, and corrected for its size", "program": "VASP 6.6.1, with our DFT code for the band gap and the permittivities, and pydefect 0.10.1 for the correction"}, "notes": ["Charges from +1 to −1 were calculated, in a supercell of 48 atoms whose images lie 11.1 Å apart. There, at one mean-value k-point, away from Γ, VASP relaxed 13 defect structures with PBEsol, and then, with r²SCAN+rVV10, the best at each charge that the defect held. A relaxation stops, often at its first step in the second functional, once it is predicted to gain under 4 meV more in the first or 8 meV in the second, and that gain is counted. One that runs out of steps may have up to 50 meV left. The size correction (after Kumagai and Oba) uses a static permittivity of 8.4 to 8.9 by axis. Of two sites it is on the one that is lowest at a charge of +1, by 0.09 eV in PBEsol. Its other charges were started only there, and on another site its levels may differ.", "Only the nearest neighbours are listed, so longer bonds may be left out.", "The remaining notes are on the crystal's structure and ground state.", "r²SCAN+rVV10 puts Cu's and Ag's filled d levels too high, so such a compound's gap is typically 0.6 to 1.1 eV too narrow, and can close."], "structure": {"cell": {"a": 12.573, "b": 6.013, "c": 6.137, "beta": 117.71}, "sites": [["Ag", "4c", 0.133, 0, 0.873], ["Al", "4c", 0.129, 0.5251, 0.3892], ["Te", "2a", 0, 0.2886, 0], ["Se", "2b", 0, 0.7369, 0.5], ["Se", "4c", 0.2495, 0.2697, 0.7107]], "relaxed_in": "r²SCAN+rVV10", "starting_structure": "a calculated one from the Open Quantum Materials Database"}, "values": {"host_band_gap_eV": 2.19, "stable_charges": [1, -1], "transition_levels": [{"charges": "+1/-1", "above_valence_band_eV": 1.6, "below_conduction_band_eV": 0.59}]}, "ground_state": {"method": "r²SCAN+rVV10", "program": "our DFT code", "energy_above_hull_meV_per_atom": 29, "magnetic_order": "none"}, "notes_on_the_results": {"notes": ["VASP then ran HSE06 on three of the defect's structures and on the perfect cell, with the atoms held. Those are the states that were stable in r²SCAN or might become so, and the hybrid hasn't tested any other charge. The valence-band top is the perfect cell's highest level, moved by r²SCAN's step from its k-point to the true top, and the gap of 2.2 eV is HSE06's by our DFT code. These values leave out spin–orbit coupling, which narrows the ground state's gap by 0.06 eV.", "As the Fermi level rises through the gap, the defect's charge goes from +1 to −1. (+1/−1) lies 1.60 eV above the valence-band top and 0.59 eV below the conduction-band bottom. It takes more than one electron at once (negative U), and there the charge 0 lies 0.47 eV higher.", "Counting from the valence-band top, the study from r²SCAN+rVV10's energies, in the same gap, has (+1/−1) at 1.39 eV.", "At a charge of +1, it has 2 Al at 1.87 Å, where Se had 2 Al at 2.40 Å and 2 Ag at 2.67 Å (of which 2 Ag are now 4.06 to 4.22 Å away), and lies 1.0 Å off the site, and 2 Ag atoms have moved 0.7 to 0.8 Å away from the defect's site. At a charge of −1, it has 2 Al at 1.78 to 1.92 Å, where Se had 2 Al at 2.40 Å and 2 Ag at 2.67 Å (of which 2 Ag are now 3.15 to 3.22 Å away), and lies 1.6 Å off the site, and 2 Ag atoms have moved 0.7 to 1.0 Å towards the defect's site."], "on_the_method": {"known_error": "Twenty donors' levels were 0.13 eV from measured ones on average, but the eight deeper than 0.1 eV were 0.3 off and the worst 1.2."}}, "run_times": {"this_property": ["Our DFT code, r²SCAN single point, 2 runs (8 atoms): 8 s (50 k-points) and 30 s (200 k-points) on 4 vCPUs.", "Our DFT code, r²SCAN single point with band energies, 2 runs (8 atoms, 50 k-points): 9 s (bands at 5 k-points) and 18 s (bands at 106 k-points) on 4 vCPUs (AMD EPYC).", "Our DFT code, HSE06 single point with band energies (8 atoms, 50 k-points, bands at 3 k-points): 92 s on 16 vCPUs (AMD EPYC).", "Our DFT code, r²SCAN single point with band energies (8 atoms, 5×5×5 k-mesh, bands at 4 k-points): 18 s on 4 vCPUs (AMD EPYC).", "Our DFT code, r²SCAN DFPT Γ-point phonons, permittivity and Born charges with their ground state (8 atoms, 75 k-points, 7×7×7 k-mesh for the density and further k-points of its own for the field's response): 78 s on 16 vCPUs (AMD EPYC).", "pydefect, finite-size charge corrections, 16 runs: 2 to 4 s each on 4 vCPUs, summing to 48 s.", "Its runs, timed or not, include those on the perfect crystal, and the semilocal search for the defect's structures."]}}